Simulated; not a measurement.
{"formula": "FeS2", "space_group": "Pnnm", "property": "point defect", "of": {"defect": "N on S's site"}, "method": {"name": "r²SCAN supercell at one k-point, searched from several starting structures in PBEsol, corrected for its size, and set against HSE06's band edges", "program": "VASP 6.6.1, with our DFT code for the band edges and the permittivity, and pydefect 0.10.1 for the correction", "known_error": "Twenty-four acceptors' levels were 0.26 eV from measured ones on average, and mostly too deep; formation energies were 0.5 eV off for Schottky and Frenkel pairs, nearly all in halides, and a like calculation of neutral oxygen vacancies was 0.8 eV off."}, "notes": ["Charges from +1 to −1 were calculated, in a supercell of 60 atoms whose images lie 9.7 Å apart. There, at one mean-value k-point, away from Γ, VASP relaxed eleven defect structures with PBEsol, and then, with r²SCAN, the best at each charge that the defect held. A relaxation stops, often at its first step in the second functional, once it is predicted to gain under 4 meV more in the first or 8 meV in the second, and that gain is counted. One that runs out of steps may have up to 50 meV left. The size correction (after Kumagai and Oba) uses a static permittivity of 16 to 20 by axis.", "N₂ is taken as no richer than at 1000 K and 1 bar, and all else is at 0 K.", "The remaining notes are on the crystal's structure and ground state.", "The gap in r²SCAN is typically 20 to 30% too narrow, by our tests."], "caution": "Some of these results are doubtful; see the notes after them.", "values": {"host_band_gap_eV": 2.24, "stable_charges": [1, 0, -1], "transition_levels": [{"charges": "+1/0", "above_valence_band_eV": 0.65, "below_conduction_band_eV": 1.58}, {"charges": "0/-1", "above_valence_band_eV": 1.05, "below_conduction_band_eV": 1.19}], "formation_energy_with_fermi_level_at_valence_band_top_eV": {"+1": 2.52, "0": 3.17, "-1": 4.22}, "formation_energy_with_fermi_level_in_mid_gap_eV": 3.1, "growth_for_these_energies": {"favours_the_defect": "most", "chemical_potentials_from_elements_at_0_K_eV": {"N": -1.03, "S": -0.38}, "in_equilibrium_with": ["N₂ gas at 1000 K and 1 bar", "solid Fe₄S₅ from Alexandria"]}, "unpaired_electrons": {"+1": null, "0": 1, "-1": 0}, "capture_of_a_carrier": {"charge_before": 0, "captures": "electron", "zero_phonon_line_eV": 1.19, "relaxation_energy_eV": 0.25, "mean_phonon_energy_meV": 38, "huang_rhys_factor": 6.5, "classical_barrier_to_nonradiative_capture_eV": 0.9, "emission_peak_if_radiative_eV": 0.94, "emission_width_at_300_K_eV": 0.29}}, "structure": {"cell": {"a": 4.431, "b": 5.401, "c": 3.379}, "sites": [["Fe", "2a", 0, 0, 0], ["S", "4g", 0.201, 0.3778, 0]], "relaxed_in": "r²SCAN", "starting_structure": "a measured one from the Crystallography Open Database"}, "ground_state": {"method": "r²SCAN", "program": "our DFT code", "energy_above_hull_meV_per_atom": 0, "magnetic_order": "none"}, "notes_on_the_results": {"notes": ["Aligned by the mean electrostatic potential, HSE06's valence-band top lies 0.66 eV below r²SCAN's, and its conduction-band bottom 0.28 eV above r²SCAN's, whose gap is 1.30 eV with the supercell's settings. Unless it is said below, a deep level stays put while those edges move, so its depth changes by that edge's shift.", "At a charge of −1, it has 1 S at 1.71 Å and 3 Fe at 2.22 to 2.24 Å, where S had 1 S at 2.22 Å and 3 Fe at 2.24 Å. At a charge of 0, with one unpaired electron and 78% of the atoms' spin on two Fe, it has 1 S at 1.74 Å and 3 Fe at 2.16 Å, where S had 1 S at 2.22 Å and 3 Fe at 2.24 Å. At a charge of +1, with two unpaired electrons and 83% of the atoms' spin on four Fe, it has 1 S at 1.72 Å and 3 Fe at 2.14 to 2.21 Å, where S had 1 S at 2.22 Å and 3 Fe at 2.24 Å.", "At a charge of 0 the defect can capture an electron from the conduction-band bottom, which frees 1.19 eV. The atoms then move, by 1.5 amu^½ Å in mass-weighted distance, and give 0.25 eV to phonons, so the emission peaks at 0.94 eV. Of that relaxation, 0.02 eV is the correction for the cell's size, mostly for the ions' polarisation beyond it. The motion and its forces are only those within the cell. By the forces that set off that motion, the phonons' mean energy is 38 meV, and so the Huang–Rhys factor is 6.5. That makes the band 0.23 eV wide at half its height in the cold, and 0.29 eV at 300 K. The two states' parabolas cross 0.90 eV up, which is the classical barrier to capture without light. Any error in HSE06's gap passes into these energies. Stiff modes rule the phonons' mean energy, so the Huang–Rhys factor is a lower bound. In our tests in GaN, this method's emission peaks were 0.15 to 0.9 eV too low.", "The spin isn't settled, since with no unpaired electrons the charge of +1 lies only about 0.14 eV higher than with two.", "The level (+1/0) lies inside r²SCAN's own valence band, and would leave the gap if it moved with that edge to HSE06's. Each charge's spin was chosen at a k-point that splits degenerate levels, and in PBEsol unless another came close there, so a higher one may be the true one. Only the nearest neighbours are listed, so longer bonds may be left out. HSE06 may make the gap of a non-magnetic compound of Fe far too wide, as it does pyrite's by over 1 eV, so levels may lie nearer one edge or both than is given. The edges' error also passes into the formation energies of charged states, and of those with a shallow or localised carrier."]}, "run_times": {"this_property": ["Our DFT code, r²SCAN single point (6 atoms, 120 k-points): 3 s on 4 vCPUs (Intel Xeon 6975P-C).", "Our DFT code, HSE06 single point with band energies (6 atoms, 250 k-points, bands at 10 k-points): 1.9 min on 16 vCPUs (Intel Xeon).", "Our DFT code, r²SCAN single point with band energies (6 atoms, 324 k-points, bands at 4 k-points): 12 s on 4 vCPUs (AMD EPYC 7R43).", "Our DFT code, r²SCAN DFPT Γ-point phonons, permittivity and Born charges with their ground state (6 atoms, 200 k-points, further k-points of its own for the field's response): 47 s on 4 vCPUs (Intel Xeon Platinum 8275CL).", "pydefect, finite-size charge corrections, 13 runs: 2 to 3 s each on 4 vCPUs, summing to 32 s.", "Its runs, timed or not, include those on the perfect crystal, and any on an element, but not those behind its hull of competing phases."]}}